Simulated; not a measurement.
{"formula": "RbCuCl3", "space_group": "P6_3/mmc", "property": "relaxed structure and formation energy", "method": {"name": "r²SCAN+rVV10", "program": "dft"}, "notes": ["A learned potential took the relaxation's first steps, and DFT finished it. No distortion of lower symmetry was looked for, except any that an order of spins or orbitals brings, so the crystal may be unstable against one.", "The hull is built from a list of measured and predicted phases of these elements, in the same method. Most of those were relaxed by a learned potential and then loosely by DFT, which in a few left the potential's cell as it was.", "In our tests the cohesive energies of 22 transition metals missed by 0.4 eV per atom on average, and a compound carries its elements' errors in proportion.", "The states at the Fermi level are averaged over about 0.1 eV.", "The formation energy is relative to bcc Rb, fcc Cu and Cl₂ molecules.", "Without a U, r²SCAN+rVV10 can turn an insulating oxide or halide with moments into a metal.", "r²SCAN+rVV10 can give a metal moments that are too large, or that the real one lacks, and can choose the wrong order."], "caution": "Some of these results are doubtful; see the notes after them.", "structure": {"cell": {"a": 6.862, "c": 5.815}, "sites": [["Rb", "2c", "1/3", "2/3", 0.25], ["Cu", "2a", 0, 0, 0], ["Cl", "6h", 0.8374, 0.6748, 0.25]], "relaxed_in": "r²SCAN+rVV10", "before_relaxation": {"source": "a calculated one from the Materials Project", "space_group": "P6_3/mmc", "cell": {"a": 7.061, "c": 5.975}, "sites": [["Rb", "2c", "1/3", "2/3", 0.25], ["Cu", "2a", 0, 0, 0], ["Cl", "6h", 0.8411, 0.6822, 0.25]]}}, "values": {"formation_energy_eV_per_atom": -1.406, "energy_above_hull_meV_per_atom": 45, "cohesive_energy_eV_per_atom": 3.19, "band_gap_eV": 0.0, "states_at_fermi_level_per_eV_per_atom": 0.54, "unenhanced_sommerfeld_coefficient_mJ_per_K2_per_mol_of_atoms": 1.28, "density_g_per_cm3": 3.58, "volume_Å3_per_atom": 23.71, "magnetic_order": "ferromagnetic", "kind_of_order_is_decided_in_this_method": false, "net_moment_μB_per_formula_unit": 1.0, "dimensions_of_bonding": 3, "is_polar": false, "nearest_neighbours_Å": {"Cu–Cl": 2.42, "Rb–Cl": 3.43}, "neighbours": {"Rb": "12 Cl (6 at 3.43 and 6 at 3.55 Å) [RbCl₁₂ anticuboctahedron]", "Cu": "6 Cl at 2.42 Å and 2 Cu at 2.91 Å [CuCl₆ octahedron]", "Cl": "2 Cu at 2.42 Å (74° apart) and 4 Rb (2 at 3.43 and 2 at 3.55 Å)"}, "lowest_mixture_of_other_formulas": [{"formula": "Rb2CuCl4", "space_group": "Cmce", "share_of_atoms": 0.7, "formation_energy_eV_per_atom": -1.693, "structure_is_from": "the Materials Project"}, {"formula": "CuCl2", "space_group": "C2/m", "share_of_atoms": 0.3, "formation_energy_eV_per_atom": -0.804, "structure_is_from": "the Materials Project"}], "energy_above_that_mixture_meV_per_atom": 20}, "measured": ["Measured on RbCuCl3 (Pbcn): volume 25.63 Å³/atom (diffraction)."], "notes_on_the_results": {"notes": ["Through its 6 Cl, Cu shares faces with 2 Cu. That count leaves out Rb.", "The crystal lies 45 meV per atom above another structure of this formula, one from the Materials Project in space group I4/mcm. That structure has a formation energy of −1.451 eV per atom and 23.5 Å³ per atom, and is listed with 10 atoms in its primitive cell. On its own mesh of k-points, that structure's gap is 0.3 eV in r²SCAN+rVV10 (a full calculation may find another magnetic order, and a gap that differs by about 1 eV).", "Another structure of this formula, one from the Materials Project in space group C2/c, lies 30 meV per atom below the crystal.", "The magnetic order is undecided, since the lowest states are too close to rank with confidence.", "The Cu ions lie on a symmetry axis and, by a rough count from the net moment, may have their d level partly filled. Uniform strains that split it led to no clearly lower state, but no run started from a Jahn–Teller distortion that alternates from ion to ion. So r²SCAN+rVV10 could have missed a gap that needs such a distortion, or an order of the orbitals or charges."], "on_the_method": {"known_error": "On compounds with a large volume per atom in our tests, it missed measured formation enthalpies by 0.06 eV per atom and volumes by 1.7% on average. Its competing phases and elements may have used any of our builds. Put on one zero, their energies agreed within 0.13 meV per atom in nine of ten, but about one magnetic run in fifty ended in another state."}}, "run_times": {"relaxation_and_ground_state": ["r²SCAN+rVV10 single point, 8 runs (10 atoms): from 9 s (150 k-points, light settings) to 16 s (5×5×5 k-mesh, spin-polarised, light settings) on 4 vCPUs (AMD EPYC), summing to 1.9 min.", "r²SCAN+rVV10 single point, 9 runs (spin-polarised): from 8 s (20 atoms, 75 k-points, light settings) to 27 s (20 atoms, 288 k-points) on 16 vCPUs (AMD EPYC), summing to 2.0 min.", "r²SCAN+rVV10 relaxation (10 atoms, 252 k-points, spin-polarised, 5 steps): 10 s on 16 vCPUs (AMD EPYC).", "r²SCAN+rVV10 single point with band energies, 2 runs (10 atoms, 576 k-points, spin-polarised): 10 s (bands at 3 k-points) and 13 s (bands at 106 k-points) on 16 vCPUs (AMD EPYC).", "Together these used 48 vCPU-minutes."]}}